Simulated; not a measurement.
{"series": "The resistance of the Σ87 (11 -7 2)[11-2] symmetric tilt boundary in cubic conductors", "what_changes": "the conductor, and with it any crystal structure and the boundary's lowest form, such as which element lies on its plane", "about": "These values are gathered from the members' own records, and the series may have further members that aren't given here. A pair of members is compared in the methods that have both. The methods disagree on it if two put it in opposite orders, each by more than any stated margin, and it's otherwise too close to tell if one is within that margin. Signs are counted likewise. A percentage is null where the mean size is within the margin. Agreement between methods doesn't show that they're right.", "quantities": [{"quantity": "the specific resistance at 300 K, in fΩ m²", "methods_and_checks": [{"for": ["Mo (bcc)"], "about": "Landauer transmission from plane-wave DFT, in r²SCAN, PBEsol and LAK (the meta-GGA of Lebeda, Aschebrock and Kümmel), across one flat, ordered boundary that r²SCAN relaxed from potentials' proposals. The resistance leaves out the perfect crystals' ballistic one. This method missed its lab check. As a share of what measured polycrystals show for each boundary crossed, which is itself uncertain by up to twofold, the median resistance of clean coincidence boundaries was about 90% in Al, 20% in Cu and 20% in Ni. Against less certain measurements it was about 50% in Au and 80% in Mo. Aluminium's coherent twin resisted 9 times as much as in its one measurement, in each of two programs. Earlier studies by this method missed too, as real boundaries in bulk metals resisted more than the calculated ones."}, {"for": ["Ta (bcc)", "W (bcc)"], "about": "Landauer transmission from plane-wave DFT, in r²SCAN, PBEsol, LAK (the meta-GGA of Lebeda, Aschebrock and Kümmel) and PBEsol+SOC (with spin–orbit coupling), across one flat, ordered boundary that r²SCAN relaxed from potentials' proposals. The resistance leaves out the perfect crystals' ballistic one. This method missed its lab check. As a share of what measured polycrystals show for each boundary crossed, which is itself uncertain by up to twofold, the median resistance of clean coincidence boundaries was about 90% in Al, 20% in Cu and 20% in Ni. Against less certain measurements it was about 50% in Au and 80% in Mo. Aluminium's coherent twin resisted 9 times as much as in its one measurement, in each of two programs. Earlier studies by this method missed too, as real boundaries in bulk metals resisted more than the calculated ones."}], "members": [{"member": "Mo (bcc)", "note": "In the transmission's longer slab r²SCAN leaves a force of 0.10 eV/Å on a relaxed atom.", "r²SCAN": 0.84, "PBEsol": 0.815, "LAK": 0.872}, {"member": "Ta (bcc)", "note": "The bicrystal in which it was searched was distorted even in its grains' middles, so thicker grains may have another form.", "r²SCAN": 0.76, "PBEsol": 0.716, "LAK": 0.821, "PBEsol+SOC": 0.729}, {"member": "W (bcc)", "note": "In the transmission's longer slab r²SCAN leaves a force of 0.11 eV/Å on a relaxed atom.", "r²SCAN": 1.29, "PBEsol": 1.21, "LAK": 1.46, "PBEsol+SOC": 1.43}], "agreement": {"margin": 0.02, "all methods": {"on_each_member's_sign": {"agree": 3, "disagree": 0}, "on_each_pair's_order": {"agree": 3, "disagree": 0}}, "PBEsol against r²SCAN": {"on_each_member's_sign": {"agree": 3, "disagree": 0}, "on_each_pair's_order": {"agree": 3, "disagree": 0}, "mean_difference": -0.0497, "mean_absolute_difference_as_percent_of_the_mean_size": 5.2, "mean_absolute_difference_in_changes_between_members_as_percent_of_their_mean_size": 10.4}, "LAK against r²SCAN": {"on_each_member's_sign": {"agree": 3, "disagree": 0}, "on_each_pair's_order": {"agree": 3, "disagree": 0}, "mean_difference": 0.0877, "mean_absolute_difference_as_percent_of_the_mean_size": 9.1, "mean_absolute_difference_in_changes_between_members_as_percent_of_their_mean_size": 26.0}, "PBEsol+SOC against r²SCAN": {"on_each_member's_sign": {"agree": 2, "disagree": 0}, "on_each_pair's_order": {"agree": 1, "disagree": 0}, "mean_difference": 0.0545, "mean_absolute_difference_as_percent_of_the_mean_size": 8.3, "mean_absolute_difference_in_changes_between_members_as_percent_of_their_mean_size": 32.3}}}]}